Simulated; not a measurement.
{"formula": "CaSmCuO3Cl", "space_group": "P4/nmm", "property": "magnetic ordering temperature, exchange couplings and magnons", "method": {"name": "r²SCAN linear response, with a classical Monte Carlo", "program": "Our DFT code and UppASD 6.0.2"}, "notes": ["The spins are turned slightly, with all the electrons free to relax, and the energy is mapped on E = −Σ J e·e over pairs of unit vectors, so a positive J favours parallel spins.", "The response leaves out the U with which the crystal was relaxed.", "The Curie–Weiss temperature is much rougher than an ordering temperature, and can have the wrong sign where couplings compete.", "A coupling's neighbours are the number of such pairs that an atom of its first site has, on average.", "With the same couplings, quantum spins S would have mean-field and Curie–Weiss temperatures (S + 1)/S times as large as these classical ones.", "The remaining notes are on the crystal's structure and ground state.", "Sm is calculated as trivalent, with its 4f electrons held in the core, so their moment and levels are left out. Its PAW file is pslibrary's, regenerated with an added f projector that was set by agreement with VASP.", "Sm's empty 4f level may really lie below the conduction band, and narrow the gap.", "In our tests on ten oxides and oxychlorides of divalent Cu, the gap in r²SCAN with a U missed measured ones by 0.4 eV on average, and was from 1.0 too narrow to 0.4 too wide.", "r²SCAN+U can choose the wrong magnetic order, or give one to a crystal that really has none."], "caution": "Some of these results are doubtful; see the notes after them.", "structure": {"origin_choice": 2, "cell": {"a": 3.894, "c": 13.479}, "sites": [["Ca", "2c", 0.25, 0.25, 0.3369], ["Sm", "2c", 0.25, 0.25, 0.0894], ["Cu", "2c", 0.25, 0.25, 0.7769], ["O", "2a", 0.75, 0.25, 0], ["O", "4f", 0.75, 0.25, 0.2244], ["Cl", "2c", 0.25, 0.25, 0.576]], "relaxed_in": "r²SCAN+U (U = 3 eV on Cu)", "starting_structure": "a calculated one from the Materials Project"}, "values": {"neel_temperature_without_4f_moments_K": 222, "mean_field_temperature_without_4f_moments_K": 436, "curie_weiss_temperature_without_4f_moments_K": -300, "model_keeps_the_order": true, "magnon_bandwidth_meV": 496, "fastest_magnon_speed_km_per_s": 160, "mean_spins_with_what_they_induce_μB": {"Cu": 0.64}, "chief_couplings": [{"pair": "Cu–Cu", "distance_Å": 3.89, "neighbours": 4, "spins": "opposed", "J_meV": -21.4}, {"pair": "Cu–Cu", "distance_Å": 5.51, "neighbours": 4, "spins": "parallel", "J_meV": 7.9}, {"pair": "Cu–Cu", "distance_Å": 7.79, "neighbours": 4, "spins": "parallel", "J_meV": -4.4}, {"pair": "Cu–Cu", "distance_Å": 8.71, "neighbours": 8, "spins": "opposed", "J_meV": -1.4}, {"pair": "Cu–Cu", "distance_Å": 11.01, "neighbours": 4, "spins": "parallel", "J_meV": 1.9}]}, "ground_state": {"method": "r²SCAN+U", "program": "our DFT code", "energy_above_hull_meV_per_atom": 0, "magnetic_order_without_4f_moments": "antiferromagnetic"}, "notes_on_the_results": {"notes": ["In this calculation it is an insulator. The 4f spins of Sm are left out, since those electrons are held in the core. So these results are for the other spins alone. In the real crystal the 4f spins couple to those, which can change the order, its temperature and its magnons, most where the other spins' own couplings are weak.", "All of one atom's couplings add up to: Cu +113 meV. In such a sum each counts as positive where it favours this order. The model fades them out between 7 and 14 Å, and each sum is of the faded ones, though the chief couplings are given whole. In the model, parallel spins lie 95 meV per spin above this order, with the structure held.", "In the model this order is stable against every small turn, so no spiral, canting or other order lies lower.", "In one direction its order has next to no stiffness, since its layers or chains are hardly coupled or since couplings cancel, and a lone layer or chain of such spins never quite orders. So the Monte Carlo's figure is only an estimate: the temperature at which the order spreads across the finite sample that was simulated, or across one of its layers. Whether and where the real crystal orders would depend on its anisotropy and on quantum fluctuations, which are left out.", "The magnons are from linear spin-wave theory without anisotropy. The long waves' speed in the slowest direction couldn't be settled.", "The response is on a k-mesh of 72 points, with a smearing of 0.05 eV.", "On Cu, r²SCAN's magnons are probably too high, as Sr₂CuO₂Cl₂'s are by nearly half."]}, "run_times": {"this_property": ["Our DFT code, r²SCAN single point (28 atoms, 36 k-points, spin-polarised, light settings): 33 s on 16 vCPUs (AMD EPYC).", "Our DFT code, r²SCAN single point with exchange couplings (28 atoms, 72 k-points, spin-polarised): 4.1 min on 16 vCPUs (Intel Xeon).", "UppASD, classical Heisenberg Monte Carlo temperature scan with the model's ground state and spin waves (4 spins and 204 couplings per cell, supercells of some thousands of spins): 2.8 min on 2 vCPUs (AMD EPYC).", "Together these used 80 vCPU-minutes."]}}